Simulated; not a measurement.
{"property": "migration barrier of a dopant or an impurity", "host": "Al2O3", "host_structure": "corundum", "guest": "Mo", "defect": "interstitial Mo", "charge": 2, "unpaired_electrons": 2, "choice_of_charge": "A rough first look in r²SCAN tried the charges +6, +5, +4, +3 and +2. This one was taken as the lowest of those over part of the gap. It needn't be the stable one at a given Fermi level.", "definition": "The highest point of the lowest path that was found on which the guest can travel without end in at least one direction, counted from the defect's lowest form (a form is a relaxed local minimum), at a fixed charge and spin. As for diffusion in equilibrium, the path needn't pass through that form, though a guest that starts there has to get out of it first. The guest may take a host atom's site while that atom stays beside it (within 3.3 Å for the lowest form, unless the path has a lower one, and about 4.7 Å on the way, or 0.3 Å more in the larger cell). It leaves out the energy to form the defect, and any trapping at others.", "method": "Plane-wave PAW DFT in our DFT code, on the host's r²SCAN lattice, with the supercell fixed and all atoms free. Forms were relaxed from many starts and joined by climbing-image elastic bands, in r²SCAN at 420 eV, in 80 sites with one mean-value k-point. The search then went on from its low forms and hops in 270 sites with the Γ point. In all it took 224 relaxations and 197 bands in r²SCAN. r²SCAN's barrier is from single points on the deciding structures, at 520 eV with one mean-value k-point. HSE06's adds to each of those the change from r²SCAN to HSE06 in the 80-site cell, where both relaxed the forms and the bands. HSE06 had no search of its own. The number of unpaired electrons was held, and a path on which it changes could be lower. A charged cell has a uniform background, and no correction, which would nearly cancel in a barrier. There is no zero-point, thermal, spin–orbit or added dispersion term.", "known_errors": "Against measured barriers of interstitials, r²SCAN missed 13 in covalent semiconductors, mostly silicon, by 0.11 eV on average (at worst 0.75 too low); 5 of H, Li and He in TiO₂, SnO₂ and In₂O₃ by 0.42 eV on average (at worst 1.15 too low); and 10 loosely measured ones, most in nitrides, by 0.43 eV on average (at worst 1.15 too low). HSE06 did about as well. None was of a halogen or in HfO₂, ZrO₂ or Al₂O₃, and a measured barrier can include trapping or be along a harder direction. The search can miss a lower form or path. A second one, with other random starts and twice the effort, moved 3 of 97 barriers by over 0.1 eV. VASP, on the same structures, came within 0.02 eV of 18 r²SCAN barriers of closed-shell defects in hosts with a gap, on average, and 0.11 at worst.", "doubts": ["Some of these results are doubtful; see the notes after them."], "migration_barrier_eV": {"r2SCAN": 3.48, "HSE06": 3.44}, "r2SCAN_barrier_is_for_travel": "along [0 0 1]", "directions": {"about": "These are r²SCAN's as relaxed, and those by extent count from form A. Directions and planes are in the conventional cell, and stand for their equivalents, which together may span more dimensions than one path does. All but the lowest had a lighter search, and so are upper bounds.", "r2SCAN_barriers_by_extent_of_travel_eV": {"along [0 0 1]": 3.48, "in all three dimensions": 4.14}}, "path": {"about": "Structures and energies here are r²SCAN's as relaxed, before the final single points, and energies count from form A. A letter stands for all of a form's copies by symmetry, and a hop may be taken either way. Up to five of the lowest forms are listed, with those on the path. Other atoms than those named may lie well off their sites.", "forms": {"A": {"r2SCAN_energy_eV": 0.0, "is": "Mo between the sites. Nearest to the guest are 6 O at 2.08 Å and 2 Al at 2.30 Å."}, "B": {"r2SCAN_energy_eV": 0.53, "is": "Mo 0.4 Å from a site of Al, with a displaced Al atom 2.3 Å from it. Nearest to the guest are 6 O at 2.02 to 2.17 Å, 1 Al at 2.26 Å and 1 Al at 2.46 Å."}, "C": {"r2SCAN_energy_eV": 0.89, "is": "Mo on a site of Al, with a displaced Al atom 2.8 Å from it. Nearest to the guest are 6 O at 2.07 to 2.18 Å."}, "D": {"r2SCAN_energy_eV": 1.71, "is": "Mo between the sites. Nearest to the guest are 6 O at 2.06 to 2.11 Å and 2 Al at 2.30 to 2.31 Å."}, "E": {"r2SCAN_energy_eV": 1.88, "is": "Mo 0.5 Å from a site of Al, with a displaced Al atom 2.3 Å from it. Nearest to the guest are 6 O at 2.00 to 2.18 Å and 2 Al at 2.34 to 2.44 Å."}, "F": {"r2SCAN_energy_eV": 2.26, "is": "Mo between the sites, with a displaced Al atom 3.4 Å from it. Nearest to the guest are 6 O at 2.04 to 2.20 Å and 1 Al at 2.34 Å."}}, "hops": [{"hop": 1, "between": ["F", "A"], "largest_moves": "Al by 2.7 Å", "r2SCAN_energies_along_it_eV": [2.26, 3.24, 3.02, 2.49, 1.46, 0.44, 0.0]}, {"hop": 2, "between": ["C", "F"], "largest_moves": "Mo by 1.9 Å", "r2SCAN_energies_along_it_eV": [0.89, 1.93, 3.48, 2.69, 2.26], "is_the_highest": true, "its_moments_or_occupations_change_on_the_way": true}, {"hop": 3, "between": ["C", "E"], "largest_moves": "Al by 2.7 Å", "r2SCAN_energies_along_it_eV": [0.89, 1.94, 3.29, 3.17, 3.0, 2.31, 1.88]}, {"hop": 4, "between": ["E", "B"], "largest_moves": "Al by 1.5 Å", "r2SCAN_energies_along_it_eV": [1.88, 2.25, 1.71, 0.72, 0.53]}, {"hop": 5, "between": ["B", "B"], "largest_moves": "Mo by 1.9 Å, Al by 1.7 Å and Al by 1.7 Å", "r2SCAN_energies_along_it_eV": [0.53, 0.79, 1.83, 2.3, 1.83, 0.8, 0.53]}], "a_sequence_of_hops_that_repeats": [1, 2, 3, 4, 5, 4, 3, 2, 1], "at_the_highest_saddle": "Nearest to the guest are 3 O at 1.92 to 2.06 Å."}, "other_spins_with_energies_over_this_lowest_form": [{"unpaired_electrons": 4, "lowest_form_eV": {"r2SCAN_in_the_smaller_cell": 1.92}, "top_of_its_path_eV": {"r2SCAN_in_the_smaller_cell": 4.34}}], "r2SCAN_as_relaxed_by_sites_in_the_supercell_eV": {"80": 3.43, "270": 3.48, "80, for the larger cell's form and saddle": 3.43}, "structures": {"about": "The cells are the host's r²SCAN ones. The atoms are those within 4.5 Å of the guest, in Å from it, as r²SCAN relaxed them. The saddle needn't lie beside the lowest form.", "space_group": "R-3c (167)", "conventional_cell_ang": [[4.759, 0.0, 0.0], [-2.379, 4.121, 0.0], [0.0, 0.0, 12.995]], "supercell_ang": [[-7.138, -12.364, 0.0], [-7.138, 12.364, 0.0], [0.0, -8.242, -12.995]], "lowest_form": ["Mo 0.00 0.00 0.00", "O -1.76 -0.07 -1.10", "O -0.82 -1.56 1.10", "O -0.94 1.49 1.10", "O 1.76 0.07 1.10", "O 0.82 1.56 -1.10", "O 0.94 -1.49 -1.10", "Al 0.00 0.00 2.30", "Al 0.00 0.00 -2.30", "Al -2.50 -1.41 0.24", "Al -0.03 -2.87 -0.24", "Al -2.47 1.46 -0.24", "Al 2.47 -1.46 0.24", "Al 2.50 1.41 -0.24", "Al 0.03 2.87 0.24", "O -3.11 0.13 1.09", "O -1.66 -2.63 -1.09", "O 1.44 -2.75 1.09", "O 1.66 2.63 1.09", "O -1.44 2.75 -1.09", "O 3.11 -0.13 -1.09", "O -1.48 0.03 3.31", "O 0.72 -1.30 3.31", "O 0.76 1.27 3.31", "O -0.76 -1.27 -3.31", "O 1.48 -0.03 -3.31", "O -0.72 1.30 -3.31", "Al 0.00 -2.80 2.43", "Al -2.43 1.40 2.43", "Al 2.43 1.40 2.43", "Al -2.42 -1.40 -2.43", "Al 2.43 -1.40 -2.43", "Al 0.00 2.80 -2.43", "O -3.87 -1.39 -1.09", "O -0.73 -4.05 1.09", "O -3.14 2.65 1.09", "O 0.73 4.05 -1.09", "O 3.14 -2.65 -1.09", "O 3.87 1.39 1.09", "O -3.33 -2.78 1.09", "O -4.07 1.49 -1.09", "O 0.74 -4.27 -1.09", "O -0.74 4.27 1.09", "O 4.07 -1.49 1.09", "O 3.33 2.78 -1.09"], "highest_saddle": ["Mo 0.00 0.00 0.00", "O -1.01 1.63 0.19", "O -0.63 -1.92 0.14", "O 2.04 -0.25 0.13", "O 0.86 1.28 -1.91", "O -1.51 -0.23 -1.92", "O -1.37 -0.16 2.38", "O 1.04 -1.60 -2.07", "O 0.91 1.16 2.42", "Al 0.12 2.75 -0.70", "Al -2.30 -1.55 -0.66", "Al 0.11 -0.16 -2.89", "Al -2.34 1.34 -1.14", "O -2.97 -0.02 0.18", "Al -2.25 1.21 1.57", "O 1.77 2.45 0.17", "O 1.06 -1.56 2.41", "Al 2.58 1.24 -1.17", "Al 2.45 1.30 1.55", "Al 2.57 -1.58 -1.06", "Al 2.49 -1.54 1.28", "Al 0.05 -2.99 -1.21", "Al 0.07 -2.92 1.54", "O 1.74 -2.84 0.20", "Al 0.11 -0.12 3.51", "O -1.34 2.64 -2.04", "O -1.56 -2.80 -2.04", "O 3.24 -0.26 -2.11", "O -1.55 2.74 2.37", "O -3.11 2.55 0.18", "O 3.33 -0.24 2.32", "Al 0.12 2.61 3.19", "O -1.54 -3.03 2.35", "O 3.97 1.23 0.18", "Al -2.26 -1.51 3.18", "O -0.62 4.17 0.17", "Al 0.10 2.63 -3.35", "O -0.56 -4.25 0.18", "O -3.18 -2.92 0.17", "Al -2.28 -1.56 -3.33", "O -0.60 1.11 -4.14", "O 4.10 -1.62 0.21", "O -0.62 -1.41 -4.16", "O 0.85 3.87 -2.00", "O 1.57 -0.14 -4.20", "O -3.72 -1.53 -1.99"]}, "notes_on_the_results": {"doubts": ["1 of the search's elastic bands or relaxations gave no result, which could hide a lower path."]}, "warnings_in_any_run_including_those_set_aside": {"cutoff_below_recommended": "The cutoff of 420 eV is below the recommended 500 eV.", "changed_orbitals": "An atom's p, d or f electrons moved to other orbitals or atoms between two SCF runs.", "changed_spin": "The magnetic moment of an atom or the cell changed by 0.9 Bohr magnetons between two SCF runs.", "neb_electronic_states": "The barrier may be based on energies from two different electronic states.", "changed_order": "The magnetic order differs from the initial order or from that of an earlier SCF run.", "neb_end_point": "The last end point is at least 0.851 eV higher than another geometry on the same side of the energy maximum, so the barrier from this end point is underestimated.", "band_order_not_read": "Two electronic states cross at the path's highest point."}, "run_times": ["a first look at one charge, with several r²SCAN relaxations side by side, in our DFT code (81 atoms): 233 s on 16 vCPUs (AMD EPYC).", "a stretch of the search, which is many r²SCAN relaxations and elastic bands, in our DFT code, 5 runs (81 to 271 atoms): 3,655 to 6,430 s each on 16 vCPUs (AMD EPYC).", "r²SCAN single point, in our DFT code, 9 runs (81 atoms): 9 to 16 s each on 16 vCPUs (AMD EPYC).", "r²SCAN single point, at the higher cutoff and on the finer mesh, in our DFT code, 3 runs (271 atoms): 80 to 114 s each on 16 vCPUs (AMD EPYC).", "relaxations in r²SCAN and then in HSE06, in our DFT code (81 atoms): 104 s on 16 vCPUs (AMD EPYC).", "elastic bands in r²SCAN and then in HSE06, with their ends' relaxations, in our DFT code, 2 runs (81 atoms): 701 to 757 s each on 16 vCPUs (AMD EPYC).", "HSE06 single point, in our DFT code (81 atoms): 51 s on 16 vCPUs (AMD EPYC)."]}